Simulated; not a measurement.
{"property": "core-level binding energies and their shifts (XPS)", "surface": "bare Ir(111)", "species": "Hf(NEtMe)4 (tetrakis(ethylmethylamido)hafnium), adsorbed whole. Its Hf is bonded to 2 Ir of the surface; 2 of its N are each bonded to 1 Ir of the surface.", "structure_from": "r²SCAN+rVV10 in our DFT code relaxed it, after a search with a learned potential. It's a structure in which the adsorbate stays whole, but not the lowest. In that functional it lies at -3.76 eV from the clean slab and the free adsorbate.", "series": ["Core levels after adsorption of compounds of Hf on bare Ir(111), changing the ligands", "Core levels after adsorption of Hf(NEtMe)4 on the close-packed faces of bare metals, changing the metal"], "slab": "The slab was cut from the bulk crystal, with 4 atomic layers. The lowest 2 are held at the bulk's places. Its pattern was then repeated in a wider cell. Here its cell has 100 Ir, Hf, 12 C, 4 N and 32 H in all, on 1.59 nm², which makes 0.63 of the added species per nm².", "definition": "A binding energy is the energy that takes one electron out of that atom's core shell, with the other electrons relaxed and the nuclei held, as in the main line of an X-ray photoelectron spectrum (XPS). It counts from the Fermi level. For a shift from a gas, the clean face's work function is added. A shift is this line less the other, so that a positive one is a higher binding energy. Its initial-state part is the change in the depth of the shell's Kohn–Sham level without a hole, and its final-state part is the rest, which is negative where the hole is better screened. Satellites, multiplets and vibrations are left out.", "method": "Plane-wave PAW DFT in VASP 6.6.1, in r²SCAN, RPBE and PBEsol, all on that one structure, with a cutoff of 450 eV, real-space projectors, Gaussian smearing of 0.15 eV, a shifted 3×3 mesh, and the Coulomb kernel cut off across the vacuum. The PAW files are Ir, Hf_sv_GW, C, N_GW and H. Each energy is the difference of two self-consistent total energies, with and without the hole (ΔSCF). The hole is spherical and has no spin, and the rest of the core is frozen. The runs have no spin. The electron goes to the Fermi level. Our own classical correction, for a charge and its mirror image with the calculated dipole, takes out the repulsion of the hole's periodic images. Charges are Bader's, from critic2, and count the hole's own. They're only a rough guide to a shift, since a hole makes its atom's basin swell, and the border between two atoms of one element moves easily. So a species' gain of Bader electrons overstates what the hole draws from the slab, most of all where its atom is bonded to the surface. A bond here is a distance within about 0.4 Å of the sum of two covalent radii.", "scale": "The calculation gives only differences, so each functional is made to match one measured line of each element, which no shift depends on: Hf 4f7/2 at 14.2 eV from the Fermi level in hafnium (as given by the X-Ray Data Booklet); N 1s at 405.52 eV in NH3 gas (as given by Jana and Herbert, 2023); C 1s at 290.84 eV in CH4 gas (as given by Wang and Chong, 2025); Ir 4f7/2 at 60.8 eV from the Fermi level in iridium (as given by the X-Ray Data Booklet).", "known_errors": "Our lab check was on faces of metals, clean and with atoms or small molecules. r²SCAN missed 19 measured shifts of the substrate's own top atoms by 0.07 eV on average, or 20% of their mean size (RPBE by 0.06 eV and PBEsol by 0.06 eV), and by 0.1 at most, and had the right sign in 15 of the 15 of 0.2 eV or more. It missed 34 binding energies by 0.20 eV on average, or 0.05% (RPBE by 0.26 eV and PBEsol by 0.27 eV), and by 0.7 at most. In a change of those from one species or surface to another it missed by 0.29 eV, or 23% of the changes' mean size. That met our own marks. It had no case like this one, with such a species on this sort of substrate, so these values' errors may be larger. A transition metal's own line in a compound is less sure: r²SCAN missed 6 measured shifts of Ti, Cr, Fe and Co between gases by 0.45 eV on average, or 18% (HSE06 by 0.30 eV). The scale of Hf is set in a metallic crystal, and carries over to other materials less well. On such scales r²SCAN's binding energies of gases were off from measurements by -0.1 to +0.1 eV for Sn, -1.2 to -0.3 eV for Ti, -1.1 to -0.3 eV for Cr, +0.3 to +0.4 eV for Fe and +0.2 to +0.9 eV for Co (at most 0.3%), and no other element was tested. A distance between such a line and another element's has that error too, and shifts between like compounds should be surer. On the molecules by which we chose the PAW files, r²SCAN's shifts differed on average from those of all-electron PySCF, whose whole core relaxes, by 0.04 eV for Hf (2%; 3 molecules; 0.25 eV in the final-state part alone), 0.04 eV for N (1%; 8 molecules; 0.02 eV in the final-state part alone) and 0.05 eV for C (1%; 10 molecules; 0.03 eV in the final-state part alone). No all-electron calculation has tested the frozen core of Ir. In tests on Al, Cu or Ru, a line moved by 0.02 eV on average and 0.07 at most with the holes twice as far apart, at the same coverage (6 holes, in PBEsol); by 0.01 eV on average and 0.02 at most with a finer k-mesh (6 holes, in PBEsol); by 0.04 eV on average and 0.14 at most with a cutoff of 600 eV and exact projectors (6 holes, in r²SCAN). At the top of a tall species the holes' distance moved one by 0.11 eV. No thicker slab of a metal was tested. No shift of a surface species from a free molecule was checked against measurements, and such a one also has the error of the face's vacuum level. The lines are for this coverage, and include the field of the species in the other cells. In three PBEsol tests outside metals, a quarter of the coverage moved a line by 0.14 to 0.37 eV, or 14 to 27% of the species' change to the vacuum level. A line also depends on its structure: bonds 0.02 Å shorter moved one molecule's Hf 4f by 0.22 eV.", "substrate": {"about": "Its own lines are of a hole in a supercell of 64 atoms of the bulk crystal, at the slab's calculated lattice. The scales' crystals have lattices of their own, so even a pure metal's line can differ a little from the one that sets its scale.", "binding_energy_eV": {"Ir 4f7/2": {"r²SCAN": 60.81, "RPBE": 60.81, "PBEsol": 60.81}}, "clean_face's_work_function_eV": {"r²SCAN": 5.56, "RPBE": 5.35, "PBEsol": 5.64}, "work_function_with_the_species_in_r²SCAN_eV": 4.12}, "lines": [{"line": "Hf 4f7/2", "atom": "Hf1", "which_is": "Hf in Hf(NEtMe)4, bonded to 4 N, and to 2 Ir of the surface", "atoms_like_it_with_itself": 1, "bond_lengths_ang": {"N": [2.05, 2.06, 2.36, 2.37], "surface Ir": [2.86, 2.92]}, "height_over_the_clean_face's_outermost_heavy_atom_ang": 2.6, "binding_energy_eV": {"r²SCAN": 15.21, "RPBE": 15.11, "PBEsol": 14.97}, "shifts": [{"from": "free Hf(NEtMe)4's Hf bonded to 4 N", "eV": {"r²SCAN": 0.63, "RPBE": 0.52, "PBEsol": 0.75}, "initial-state_part_in_r²SCAN_eV": 2.61, "final-state_part_in_r²SCAN_eV": -1.98}], "in_r²SCAN": {"bader_charge_without_and_with_the_hole_e": [2.28, 2.17], "species'_gain_of_bader_electrons_with_the_hole": 0.84, "correction_for_the_hole's_images_already_included_eV": -0.02}}, {"line": "N 1s", "atom": "N2", "which_is": "N in Hf(NEtMe)4, bonded to 2 C and Hf, and to Ir of the surface", "atoms_like_it_with_itself": 2, "bond_lengths_ang": {"C": [1.47, 1.48], "Hf": [2.36], "surface Ir": [2.13]}, "height_over_the_clean_face's_outermost_heavy_atom_ang": 2.3, "binding_energy_eV": {"r²SCAN": 397.87, "RPBE": 397.95, "PBEsol": 398.11}, "shifts": [{"from": "free Hf(NEtMe)4's N bonded to 2 C and Hf", "eV": {"r²SCAN": 0.69, "RPBE": 0.62, "PBEsol": 0.82}, "initial-state_part_in_r²SCAN_eV": 3.12, "final-state_part_in_r²SCAN_eV": -2.43}], "in_r²SCAN": {"bader_charge_without_and_with_the_hole_e": [-1.13, -1.15], "species'_gain_of_bader_electrons_with_the_hole": 0.67, "correction_for_the_hole's_images_already_included_eV": -0.01}}, {"line": "C 1s", "atom": "C3", "which_is": "C in Hf(NEtMe)4, bonded to 3 H and N", "atoms_like_it_with_itself": 4, "bond_lengths_ang": {"H": [1.09, 1.1, 1.1], "N": [1.47]}, "height_over_the_clean_face's_outermost_heavy_atom_ang": 2.8, "binding_energy_eV": {"r²SCAN": 284.53, "RPBE": 284.55, "PBEsol": 284.5}, "shifts": [{"from": "free Hf(NEtMe)4's C bonded to 3 H and N (the mean of 4 such atoms, at 290.79 eV in r²SCAN, which lie from 290.73 to 290.92)", "eV": {"r²SCAN": -0.7, "RPBE": -0.8, "PBEsol": -0.61}, "initial-state_part_in_r²SCAN_eV": 1.51, "final-state_part_in_r²SCAN_eV": -2.21}], "in_r²SCAN": {"bader_charge_without_and_with_the_hole_e": [0.3, -0.79], "species'_gain_of_bader_electrons_with_the_hole": 0.52, "range_of_the_like_atoms'_initial-state_shifts_from_this_one_eV": [-0.31, 0.18], "correction_for_the_hole's_images_already_included_eV": -0.01}}, {"line": "N 1s", "atom": "N4", "which_is": "N in Hf(NEtMe)4, bonded to 2 C and Hf", "atoms_like_it_with_itself": 2, "bond_lengths_ang": {"C": [1.45, 1.46], "Hf": [2.06]}, "height_over_the_clean_face's_outermost_heavy_atom_ang": 3.8, "binding_energy_eV": {"r²SCAN": 397.22, "RPBE": 397.29, "PBEsol": 397.44}, "shifts": [{"from": "free Hf(NEtMe)4's N bonded to 2 C and Hf", "eV": {"r²SCAN": 0.03, "RPBE": -0.06, "PBEsol": 0.14}, "initial-state_part_in_r²SCAN_eV": 1.71, "final-state_part_in_r²SCAN_eV": -1.68}], "in_r²SCAN": {"bader_charge_without_and_with_the_hole_e": [-1.27, -1.19], "species'_gain_of_bader_electrons_with_the_hole": 0.57, "range_of_the_like_atoms'_initial-state_shifts_from_this_one_eV": [0.0, 0.15], "correction_for_the_hole's_images_already_included_eV": -0.07}}, {"line": "C 1s", "atom": "C5", "which_is": "C in Hf(NEtMe)4, bonded to 2 H, N and C", "atoms_like_it_with_itself": 4, "bond_lengths_ang": {"H": [1.09, 1.1], "N": [1.46], "C": [1.53]}, "height_over_the_clean_face's_outermost_heavy_atom_ang": 5.2, "doubt": "The hole draws much of an electron from the slab, although it lies over 4 Å above the surface. That state may be weak in a spectrum, whose main line would then lie higher.", "binding_energy_eV": {"r²SCAN": 285.49, "RPBE": 285.53, "PBEsol": 285.53}, "shifts": [{"from": "free Hf(NEtMe)4's C bonded to 2 H, N and C", "eV": {"r²SCAN": 0.24, "RPBE": 0.15, "PBEsol": 0.34}, "initial-state_part_in_r²SCAN_eV": 1.66, "final-state_part_in_r²SCAN_eV": -1.42}], "in_r²SCAN": {"bader_charge_without_and_with_the_hole_e": [0.39, -0.73], "species'_gain_of_bader_electrons_with_the_hole": 0.53, "range_of_the_like_atoms'_initial-state_shifts_from_this_one_eV": [-0.31, 0.13], "correction_for_the_hole's_images_already_included_eV": -0.17}}, {"line": "C 1s", "atom": "C6", "which_is": "C in Hf(NEtMe)4, bonded to 3 H and C", "atoms_like_it_with_itself": 4, "bond_lengths_ang": {"H": [1.09, 1.09, 1.09], "C": [1.53]}, "height_over_the_clean_face's_outermost_heavy_atom_ang": 6.3, "doubt": "With a hole in every cell the work function is under 2 eV, so the species probably draws too many electrons. In one such test, putting the holes twice as far apart cut those by 30%, and the line by 0.11 eV. The hole draws much of an electron from the slab, although it lies over 4 Å above the surface. That state may be weak in a spectrum, whose main line would then lie higher.", "binding_energy_eV": {"r²SCAN": 284.99, "RPBE": 285.15, "PBEsol": 285.06}, "shifts": [{"from": "free Hf(NEtMe)4's C bonded to 3 H and C", "eV": {"r²SCAN": 0.45, "RPBE": 0.44, "PBEsol": 0.59}, "initial-state_part_in_r²SCAN_eV": 1.63, "final-state_part_in_r²SCAN_eV": -1.18}], "in_r²SCAN": {"bader_charge_without_and_with_the_hole_e": [0.0, -1.11], "species'_gain_of_bader_electrons_with_the_hole": 0.52, "range_of_the_like_atoms'_initial-state_shifts_from_this_one_eV": [-0.29, 0.12], "correction_for_the_hole's_images_already_included_eV": -0.31}}, {"line": "Ir 4f7/2", "atom": "Ir7", "which_is": "surface Ir bonded to 9 Ir, and to N of the species", "atoms_like_it_with_itself": 2, "bond_lengths_ang": {"Ir": "2.73 to 2.81", "species N": [2.15]}, "height_over_the_clean_face's_outermost_heavy_atom_ang": 0.2, "binding_energy_eV": {"r²SCAN": 60.65, "RPBE": 60.65, "PBEsol": 60.66}, "shifts": [{"from": "the substrate's own line", "eV": {"r²SCAN": -0.15, "RPBE": -0.16, "PBEsol": -0.15}, "initial-state_part_in_r²SCAN_eV": -0.27, "final-state_part_in_r²SCAN_eV": 0.12}], "in_r²SCAN": {"bader_charge_without_and_with_the_hole_e": [0.13, -0.03], "correction_for_the_hole's_images_already_included_eV": 0.0}}, {"line": "Ir 4f7/2", "atom": "Ir8", "which_is": "surface Ir bonded to 9 Ir, and to Hf of the species", "atoms_like_it_with_itself": 2, "bond_lengths_ang": {"Ir": "2.68 to 2.77", "species Hf": [2.92]}, "height_over_the_clean_face's_outermost_heavy_atom_ang": 0.0, "binding_energy_eV": {"r²SCAN": 60.24, "RPBE": 60.25, "PBEsol": 60.26}, "shifts": [{"from": "the substrate's own line", "eV": {"r²SCAN": -0.57, "RPBE": -0.56, "PBEsol": -0.54}, "initial-state_part_in_r²SCAN_eV": -0.64, "final-state_part_in_r²SCAN_eV": 0.07}], "in_r²SCAN": {"bader_charge_without_and_with_the_hole_e": [-0.3, -0.42], "correction_for_the_hole's_images_already_included_eV": 0.0}}], "agreement_of_the_functionals": {"shifts_whose_sign_they_agree_on": 7, "shifts_whose_sign_they_disagree_on": 0, "other_shifts_within_0.1_eV_of_zero_in_one_or_more": 1, "their_mean_span": "0.15 eV, or 34% of the shifts' mean size"}, "clean_face's_top_atoms'_binding_energies_in_r²SCAN_eV": ["Ir bonded to 9 Ir, 0.0 Å deep: 60.34", "Ir bonded to 12 Ir, 2.2 Å deep: 60.96"], "structure": {"about": "In Å, with z along the outward normal. The atoms with lines are numbered, and the rest of the species and the slab's nearest atoms follow.", "cell_ang": [[13.555, 0.0, 0.0], [-6.777, 11.739, 0.0], [0.0, 0.0, 24.0]], "atoms": ["Hf1 0.00 0.00 0.00", "N2 -1.96 1.29 -0.26", "C3 3.19 -0.23 0.27", "N4 0.75 1.42 1.29", "C5 0.29 1.54 2.67", "C6 1.38 1.32 3.72", "Ir7 2.10 -1.14 -2.36", "Ir8 0.76 1.23 -2.54", "C 1.61 2.54 0.95", "H 1.85 0.35 3.61", "H 2.16 2.08 3.64", "H 0.96 1.39 4.72", "H -0.13 2.54 2.82", "H -0.52 0.84 2.85", "H 1.82 2.56 -0.13", "H 1.13 3.49 1.20", "H 2.58 2.50 1.46", "C -3.05 -2.58 1.81", "C -1.89 -2.45 0.84", "N -0.89 -1.43 1.17", "C -0.34 -1.62 2.50", "H -3.62 -1.66 1.90", "H -2.73 -2.89 2.81", "H -3.73 -3.36 1.43", "H -1.39 -3.43 0.77", "H -2.28 -2.24 -0.16", "H -1.01 -1.26 3.29", "H 0.62 -1.11 2.62", "H -0.17 -2.69 2.71", "C -3.43 0.93 1.78", "C -3.23 0.76 0.28", "C -1.79 2.67 0.21", "H -3.52 1.98 2.07", "H -2.62 0.47 2.35", "H -4.36 0.43 2.06", "H -3.30 -0.29 0.00", "H -4.07 1.27 -0.24", "H -1.67 2.70 1.30", "H -2.67 3.29 -0.06", "H -0.90 3.13 -0.23", "C 1.33 -3.49 0.33", "C 2.39 -2.41 0.41", "N 2.10 -1.09 -0.22", "H 1.78 -4.47 0.15", "H 0.59 -3.30 -0.48", "H 0.71 -3.55 1.22", "H 3.33 -2.78 -0.04", "H 2.61 -2.22 1.46", "H 4.17 -0.66 0.02", "H 3.11 -0.11 1.36", "H 3.14 0.77 -0.18", "Ir 0.74 -3.50 -2.56", "Ir -1.97 1.22 -2.39", "Ir -4.69 1.21 -2.56", "Ir -0.59 3.58 -2.57", "Ir 3.47 1.23 -2.57", "Ir 3.45 -8.16 -2.57", "Ir 3.48 -3.49 -2.57", "Ir 2.11 3.57 -2.56", "Ir -0.61 1.98 -4.72", "Ir 0.75 -0.36 -4.70", "Ir 2.11 1.99 -4.75", "Ir -3.33 -1.16 -2.57", "Ir 4.83 -1.15 -2.57", "Ir -1.97 -3.50 -2.57", "Ir -0.63 -1.16 -2.54", "Ir 2.11 -2.69 -4.71", "Ir 3.44 -0.37 -4.71", "Ir 2.11 -5.85 -2.57", "Ir -0.61 -5.85 -2.56"]}, "run_times": ["the ground state of a slab in VASP, in PBEsol and then RPBE and then r²SCAN (149 atoms): 15,141 s on 16 vCPUs (AMD EPYC).", "a core hole of a slab in VASP, in PBEsol and then RPBE and then r²SCAN, 8 runs (149 atoms): 7,384 to 14,428 s each on 16 vCPUs (AMD EPYC)."]}